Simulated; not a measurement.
{"formula": "MgNb4Ru5", "space_group": "P4/mmm", "property": "orbital make-up of the electronic states", "method": {"name": "r²SCAN, with Löwdin's projections of the states", "program": "our DFT code", "known_error": "In our tests on 61 crystals, our DFT code and VASP agreed within 0.05 eV on a centre and 1 point on a share nine times in ten, but another choice of orbitals often changes a share by 10 to 60% of itself, and typically moves a centre by 0.1 eV, or by 0.3 for an early metal's d and 0.7 for a metal's p."}, "notes": ["Our DFT code projects the states on free atoms' orbitals, made orthogonal by Löwdin's method, and our own script averages over energy, so counts and shares are approximate.", "A shell's centre is the mean energy of the middle 80% of its filled states, over all its element's atoms, and its marks are the means around their 10% and 90% points. Its count includes its share of the bonds, so a formally empty shell has one too.", "Energies are from the Fermi level, and states are counted down to −12 eV, or −17 for Nb 4d. A shell may have gaps between its marks, so its centre is a mean and needn't be a level. Weight in a distant band can pull a mark far out, and the centre too.", "Densities of states are of both spins, and are converged to about 5%, except beside narrow peaks and in dips. Those at the Fermi level are averaged over about 0.1 eV, so beside a steep edge they take in its tail.", "The rest of the states lies in shells that aren't named, such as most elements' outer s, or in no orbital, as between the atoms. Most metals' empty p shells aren't projected on, so their neighbours' counts and shares take in part of that weight.", "The remaining notes are on the crystal's structure and ground state.", "r²SCAN can give a metal moments that are too large, or that the real one lacks, and can choose the wrong order."], "caution": "The crystal's structure or ground state is in some doubt; see the notes after the results.", "structure": {"cell": {"a": 3.161, "c": 15.715}, "sites": [["Mg", "1a", 0, 0, 0], ["Nb", "2g", 0, 0, 0.1951], ["Nb", "2g", 0, 0, 0.3996], ["Ru", "1d", 0.5, 0.5, 0.5], ["Ru", "2h", 0.5, 0.5, 0.1073], ["Ru", "2h", 0.5, 0.5, 0.3003]], "relaxed_in": "r²SCAN", "starting_structure": "a calculated one from the Alexandria database"}, "values": {"filled_shells": {"Nb 4d": {"electrons_per_atom": 4.0, "centre_eV": -3.55, "lower_mark_eV": -5.3, "upper_mark_eV": -1.1}, "Ru 4d": {"electrons_per_atom": 7.4, "centre_eV": -3.26, "lower_mark_eV": -5.0, "upper_mark_eV": -1.5}}, "states_at_the_fermi_level_per_eV_per_atom": 0.76, "mean_states_per_eV_per_atom_in_ranges_from_the_fermi_level": {"−1.5 to 0 eV": 0.42, "−0.3 to 0 eV": 0.51, "0 to 0.3 eV": 1.15, "0 to 1.5 eV": 1.32}, "shares_at_the_fermi_level_percent": {"Nb 4d": 51, "Ru 4d": 42, "the rest": 7}, "states_at_the_fermi_level_per_eV_per_atom_of_its_element": {"Nb 4d": 0.97, "Ru 4d": 0.64}}, "ground_state": {"method": "r²SCAN", "program": "our DFT code", "energy_above_hull_meV_per_atom": 52, "magnetic_order": "ferromagnetic", "kind_of_order_is_decided_in_this_method": false}, "notes_on_the_results": {"notes": ["Within 1.5 eV of the Fermi level the density of states, per eV and atom and averaged over about 0.1 eV, is highest (1.50) at +1.00 eV. Within 1.5 eV of the Fermi level it is lowest (0.26) at −0.60 eV.", "The remaining notes are on the crystal's structure and ground state.", "The magnetic order is undecided, since the lowest states are too close to rank with confidence.", "The ground state leaves out spin–orbit coupling, which is strong on Ru, and can change or remove the moments, and with them the order and any gap."]}, "run_times": {"this_property": ["Our DFT code, r²SCAN single point with density of states, 2 runs (10 atoms, 2,205-point k-mesh for the density of states, spin-polarised): 40 s (363 k-points) and 92 s (1,156 k-points) on 16 vCPUs (AMD EPYC)."]}}